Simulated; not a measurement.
{"formula": "Y8IrCu2", "space_group": "C2/m", "property": "electric field gradients and quadrupole couplings", "method": {"name": "r²SCAN", "program": "dft", "known_error": "These runs use the DFT code's usual PAW data, as the ground state did."}, "notes": ["The gradients are for atoms at rest. Vzz is the tensor's principal value of largest size. A coupling is the size of eQVzz/h, for the isotope's tabulated quadrupole moment Q (Stone, IAEA, INDC(NDS)-0833, 2021). A site's number counts its element's sites in the structure's order.", "Spin–orbit coupling is left out, which can move the gradients at and beside Ir. In our tests it moved some heavy elements' by next to nothing, and Bi's in Bi₂Se₃ by over half.", "The gradients are those of the magnetic state, whose order, uneven filling of the orbitals or slight distortion can give a site a gradient or an asymmetry that the structure's symmetry forbids. Where it makes a site's atoms differ, the largest is given. An NQR line leaves out the hyperfine field of that order, which would split it."], "caution": "Some of these results are doubtful; see the notes after them.", "structure": {"cell": {"a": 17.379, "b": 5.116, "c": 6.68, "beta": 106.75}, "sites": [["Y", "4i", 0.0892, 0, 0.4373], ["Y", "4i", 0.1674, 0, 0.9771], ["Y", "4i", 0.3008, 0, 0.6718], ["Y", "4i", 0.4655, 0, 0.2036], ["Ir", "2a", 0, 0, 0], ["Cu", "4i", 0.3148, 0, 0.2749]], "relaxed_in": "r²SCAN", "starting_structure": "a guess, made by putting other elements into a known structure and scaling its cell"}, "values": {"sites": {"Y1": {"Vzz_1e21_V_per_m2": -5.87, "asymmetry": 0.31}, "Y2": {"Vzz_1e21_V_per_m2": -5.76, "asymmetry": 0.13}, "Y3": {"Vzz_1e21_V_per_m2": -1.71, "asymmetry": 0.5}, "Y4": {"Vzz_1e21_V_per_m2": 3.12, "asymmetry": 0.38}, "Ir": {"Vzz_1e21_V_per_m2": 11.1, "asymmetry": 0.49, "Vzz_axis": "towards a neighbouring Y", "isotope": "191Ir", "quadrupole_coupling_size_MHz": 219, "highest_NQR_line_MHz": 114}, "Cu": {"Vzz_1e21_V_per_m2": -4.26, "asymmetry": 0.62, "isotope": "63Cu", "quadrupole_coupling_size_MHz": 22.7, "highest_NQR_line_MHz": 12.0}}}, "ground_state": {"method": "r²SCAN", "program": "dft", "energy_above_hull_meV_per_atom": 35, "magnetic_order": "ferromagnetic", "kind_of_order_is_decided_in_this_method": false}, "notes_on_the_results": {"notes": ["By Löwdin's projections in the DFT code, Ir's d orbitals hold 8.08 electrons, and dxy + dx²−y² − (dxz + dyz)/2 − dz² is +0.04, with z along the axis of Vzz. These counts move charge from anions to cations, so they compare only between sites with like neighbours, and to about 0.03 electron. A positive imbalance makes Vzz more positive, but uneven p orbitals, which aren't counted, often outweigh it.", "The gradient at Ir is less sure than the known error says.", "At Y1, Y2, Y3, Y4 and Cu, a coarser mesh of k-points may change the gradient by up to a quarter, or by 0.04 × 10²¹ V/m² where it is small.", "The remaining notes are on the crystal's structure and ground state.", "The magnetic order is undecided, since a rougher run with opposed spins, which are slight within the atomic spheres, ended near or below parallel spins and wasn't followed up. DFT often gives a metal weak moments that the real one lacks, so this one's may not be real."]}, "run_times": {"this_property": ["r²SCAN single point with electric field gradients (11 atoms, 768 k-points, spin-polarised): 2.7 min on 16 vCPUs (Intel Xeon).", "r²SCAN single point with electric field gradients on a coarser k-mesh as a check (11 atoms, 320 k-points, spin-polarised): 79 s on 16 vCPUs (Intel Xeon).", "r²SCAN single point (11 atoms, 320 k-points, spin-polarised): 39 s on 16 vCPUs (AMD EPYC).", "Together these used 74 vCPU-minutes."]}}